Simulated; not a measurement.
{"formula": "CsKFeBr4", "space_group": "P-1", "property": "altermagnetism and spin splitting", "method": {"name": "r²SCAN+U+rVV10 (U = 2.5 eV on Fe)", "program": "dft", "known_error": "Its classing of a given order agreed with a second analysis for all 137 antiferromagnets in our tests, so it is as sure as the calculated order and structure."}, "notes": ["The remaining notes are on the crystal's structure and ground state.", "In our tests on five chlorides and bromides, the gap in r²SCAN with a U was up to 1.5 eV too narrow.", "r²SCAN+U+rVV10 can choose the wrong magnetic order, or give one to a crystal that really has none.", "With a U, an order of the d orbitals can distort a crystal far more than it really does."], "structure": {"cell": {"a": 6.661, "b": 7.582, "c": 9.876, "alpha": 89.33, "beta": 75.15, "gamma": 87.82}, "sites": [["Cs", "2i", 0.2237, 0.2511, 0.0883], ["K", "2i", 0.3396, 0.7714, 0.4661], ["Fe", "2i", 0.1106, 0.2507, 0.7086], ["Br", "2i", 0.17, 0.2328, 0.4526], ["Br", "2i", 0.2427, 0.7469, 0.1452], ["Br", "2i", 0.293, 0.9859, 0.77], ["Br", "2i", 0.2953, 0.5095, 0.748]], "relaxed_in": "r²SCAN+U+rVV10 (U = 2.5 eV on Fe)", "starting_structure": "a calculated one from the Alexandria database"}, "values": {"is_altermagnet": false, "largest_spin_moment_within_a_sphere_μB": 3.52}, "ground_state": {"method": "r²SCAN+U+rVV10", "program": "dft", "energy_above_hull_meV_per_atom": 34, "magnetic_order": "antiferromagnetic"}, "notes_on_the_results": {"notes": ["In the calculated order, spins are parallel out to 5.98 Å, and opposed in all of the Fe–Fe pairs at 6.12 Å and in all at 6.66 Å. The real crystal's pattern can be another.", "It isn't an altermagnet, since a translation takes one spin's atoms to the other's, which makes the two spins' bands the same at every k-point. None of the orders that were searched is one.", "The remaining notes are on the crystal's structure and ground state.", "The crystal's relaxation began in space group P2_1/m with 14 atoms in the primitive cell, and didn't keep that symmetry."]}}